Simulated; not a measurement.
{"formula": "CoMn3O8", "space_group": "R-3m", "property": "lattice thermal conductivity", "of": {"temperature_K": 300}, "method": {"name": "the phonons' Boltzmann equation with three-phonon, four-phonon and isotope scattering but none by spins, and wave-like tunnelling between branches, on forces from r²SCAN+U+rVV10", "program": "The DFT code, phono3py 4.13 and FourPhonon 1.3, with our own scripts for the force constants", "known_error": "In our test of r²SCAN+rVV10 near 300 K on 14 crystals of layers or chains, and none of molecules, it was typically a factor of 1.4 from the measured value, and mostly too high. None of those was a metal or a magnet, or held hydrogen."}, "notes": ["The conductivity is a mean over directions, for the perfect lattice as it is at 0 K, whether or not that survives to this temperature.", "The force constants were fitted to the forces in 90 randomly displaced supercells, with Born charges found by perturbation theory with PBEsol+U, on the crystal as relaxed in that, with a U of 3.32 eV on Co and 3.9 eV on Mn.", "Across weak bonds the value is the least sure: in three layered crystals, other random supercells moved it by 11 to 24%, and the ratio of the best direction to the worst by up to 37%.", "The forces are those of the ferromagnetic state that was calculated, at 0 K. Heat that the spins carry is left out, and so is their scattering of phonons. That scattering would lower the lattice's part, above all where the spins are disordered. In our test at 300 K, MnF₂, MnO and MnTe, and NiO and Fe₂O₃ with a U, came out at 0.7 to 1.4 times their measured conductivities, but Cr₂O₃ at 3.4 times.", "The strongest bonds set the cubic forces' share, which says little of a loosely held atom.", "The carriers' medians are weighted by the heat that each mode carries, and that of the free path needn't be the product of the other two. These medians follow whichever modes still carry the heat, so more scattering can raise them.", "The carriers' speed along a direction is only its part that way, and the figures that name no direction are of the mean.", "Branches are counted from the lowest at each wavevector.", "The phonons' mesh has 729 wavevectors, and a listed mode's share of the heat is that of all its equivalent wavevectors together. The modes nearest Γ also stand for the longer waves that the mesh misses, so their shares, and those of the lowest frequencies, depend on the mesh.", "Tunnelling between branches is in the conductivity, and is left out of the shares of the heat and of the medians.", "The grains' walls are taken to scatter every phonon. The values by axis within one grain include tunnelling.", "The crystal is taken as perfectly ordered, and any mixing of its elements on one kind of site, as in a solid solution, would usually lower the conductivity, and greatly if their masses differ widely.", "An element's sites are numbered in the order in which the structure lists them.", "The heat capacity and the diffusivity too are the vibrations' alone.", "Wavevectors q are in the reciprocal axes of the conventional cell.", "The remaining notes are on the crystal's structure and ground state.", "In our tests on oxides, the gap in r²SCAN with a U missed measured ones by 0.5 eV on average, and was about as often too wide as too narrow.", "r²SCAN+U+rVV10 can choose the wrong magnetic order, or give one to a crystal that really has none."], "caution": "The crystal's structure or ground state is in some doubt; see the notes after the results.", "values": {"conductivity_W_per_m_K": 100, "conductivity_by_axis_W_per_m_K": {"a": 150, "b": 150, "c": 5.3}, "isotopically_pure_conductivity_W_per_m_K": 100, "conductivity_in_100_nm_grains_W_per_m_K": 49, "conductivity_by_axis_within_one_100_nm_grain_W_per_m_K": {"a": 72, "b": 72, "c": 2.6}, "frequency_below_which_heat_is_carried_in_100_nm_grains_cm-1": {"50%": 170, "90%": 325}, "percent_of_heat_by_the_lowest_three_branches_in_100_nm_grains": 49, "lattice_thermal_diffusivity_mm2_per_s": 38, "isochoric_heat_capacity_MJ_per_m3_K": 2.73, "heat_carriers": {"median_free_path_nm": 100, "median_speed_km_per_s": 5.1, "median_lifetime_ps": 17, "percent_of_heat_capacity_that_carries_half_the_heat": 6.5}, "heat_carriers_along_the_best_direction": {"median_speed_km_per_s": 4.3, "median_lifetime_ps": 17, "percent_of_heat_capacity_that_carries_half_the_heat": 3.6}, "heat_carriers_along_the_worst_direction": {"median_speed_km_per_s": 1.7, "median_lifetime_ps": 38, "percent_of_heat_capacity_that_carries_half_the_heat": 0.3}, "frequency_below_which_heat_is_carried_cm-1": {"50%": 133, "90%": 279}, "percent_of_heat_by_frequency_cm-1": {"0 to 50": 7, "50 to 100": 25, "100 to 150": 24, "150 to 200": 19, "200 to 250": 10, "250 to 300": 6, "300 to 350": 4, "over 350": 4}, "percent_of_heat_by_branch": {"1": 13, "2": 23, "3": 27, "4": 9, "5": 2, "6": 6, "7 to 36": 20}, "modes_that_carry_the_most_heat": [{"branch": 3, "at": "q = (1/9, 0, 0)", "equivalent_wavevectors": 6, "frequency_cm-1": 66, "speed_km_per_s": 8.7, "lifetime_ps": 84, "percent_of_heat": 2.8}, {"branch": 3, "at": "q = (1/9, 0, 1/3)", "equivalent_wavevectors": 6, "frequency_cm-1": 68, "speed_km_per_s": 8.4, "lifetime_ps": 73, "percent_of_heat": 2.3}, {"branch": 3, "at": "q = (0, 1/9, 1/3)", "equivalent_wavevectors": 6, "frequency_cm-1": 67, "speed_km_per_s": 8.4, "lifetime_ps": 66, "percent_of_heat": 2.1}, {"branch": 2, "at": "q = (1/9, 0, 0)", "equivalent_wavevectors": 6, "frequency_cm-1": 41, "speed_km_per_s": 5.5, "lifetime_ps": 120, "percent_of_heat": 1.6}, {"branch": 3, "at": "q = (1/9, 1/9, 1/3)", "equivalent_wavevectors": 12, "frequency_cm-1": 113, "speed_km_per_s": 8.3, "lifetime_ps": 27, "percent_of_heat": 1.4}, {"branch": 2, "at": "q = (0, 1/9, 1/3)", "equivalent_wavevectors": 6, "frequency_cm-1": 45, "speed_km_per_s": 5.3, "lifetime_ps": 95, "percent_of_heat": 1.2}, {"branch": 2, "at": "q = (1/9, 0, 1/3)", "equivalent_wavevectors": 6, "frequency_cm-1": 42, "speed_km_per_s": 5.2, "lifetime_ps": 100, "percent_of_heat": 1.2}, {"branch": 3, "at": "q = (1/9, 1/9, 2/3)", "equivalent_wavevectors": 12, "frequency_cm-1": 115, "speed_km_per_s": 8.1, "lifetime_ps": 22, "percent_of_heat": 0.9}], "heat_capacity_weighted_anharmonic_linewidth_percent_of_frequency": 0.32, "cubic_forces_at_classical_thermal_displacements_percent_of_harmonic": 13, "four_phonon_percent_of_heat_carrying_phonons_scattering": 3, "tunnelling_percent_of_conductivity": 1}, "structure": {"cell": {"a": 5.702, "c": 13.215}, "sites": [["Co", "3a", 0, 0, 0], ["Mn", "9e", 0.5, 0, 0], ["O", "6c", 0, 0, 0.2617], ["O", "18h", 0.1654, 0.8346, 0.0713]], "relaxed_in": "r²SCAN+U+rVV10 (U = 2.3 eV on Co and 1.7 eV on Mn)", "starting_structure": "a calculated one from the Alexandria database"}, "ground_state": {"method": "r²SCAN+U+rVV10", "program": "dft", "energy_above_hull_meV_per_atom": 110, "magnetic_order": "ferromagnetic", "kind_of_order_is_decided_in_this_method": false}, "notes_on_the_results": {"notes": ["The conductivity would be 5% higher without four-phonon scattering, and 19% lower in the relaxation-time approximation.", "Our own correction for the longest sound waves, which phono3py's mesh samples poorly, gives 5% of the conductivity.", "By the fitted force constants, the lowest optical mode at Γ is 199 cm⁻¹, moving the atoms mostly along c, with 58% of its kinetic energy on Co, 22% on O (16% on O2) and 20% on Mn; and the lowest mode of the waves that double the cell, at q = (0, 0, 3/2), is 40 cm⁻¹, moving the atoms mostly perpendicular to c, with 48% of its kinetic energy on Mn, 36% on O (27% on O2) and 17% on Co. Under 40 cm⁻¹ the fit can be off by tens of cm⁻¹, and can hide a weak instability. A mode can be low because its atoms are heavy, so these shares needn't show which atom is held most loosely.", "A separate calculation of its harmonic spectrum, by frozen waves, found no imaginary mode at its own wavevectors.", "The remaining notes are on the crystal's structure and ground state.", "Another structure of this formula, one from the Materials Project in space group P6_3mc, lies 9 meV per atom below the crystal.", "The magnetic order is undecided, since the lowest states are too close to rank with confidence.", "The gap depends on the order: in r²SCAN+U+rVV10 and on the same k-points, another state, with opposed spins and no net moment, has a gap that is 0.27 eV wider."]}, "run_times": {"this_property": ["Drawing of randomly displaced supercells: 1 s on 4 vCPUs (AMD EPYC).", "r²SCAN+U+rVV10 single point, 94 runs (spin-polarised): from 15 s (36 atoms, 12 k-points) to 77 s (60 atoms, 25 k-points) on 16 vCPUs, summing to 49 min.", "PBEsol+U single point, 4 runs (12 atoms, spin-polarised): from 6 s (50 k-points, light settings) to 8 s (80 k-points) on 4 vCPUs, summing to 27 s.", "PBEsol+U search for the lowest filling of the orbitals, 2 runs (12 atoms, spin-polarised, light settings): 3 s (16 k-points) and 22 s (3×3×3 k-mesh) on 4 vCPUs (Intel Xeon).", "PBEsol+U relaxation, 2 runs (12 atoms, spin-polarised): 10 s (4×4×4 k-mesh, 2 steps) and 26 s (80 k-points, 11 steps) on 4 vCPUs (Intel Xeon).", "PBEsol+U relaxation (12 atoms, 320 k-points, spin-polarised, 2 steps): 8 s on 16 vCPUs (AMD EPYC).", "PBEsol+U single point with band energies, 3 runs (12 atoms, 320 k-points, spin-polarised): from 16 s (bands at 15 k-points) to 29 s (bands at 61 k-points) on 4 vCPUs (Intel Xeon), summing to 67 s.", "PBEsol+U DFPT permittivity and Born charges with their ground state (12 atoms, 5×5×5 k-mesh, further k-points of its own for the field's response, spin-polarised): 29 s on 16 vCPUs (AMD EPYC).", "phono3py and FourPhonon, phonon Boltzmann transport with three-phonon scattering and randomly sampled four-phonon processes, after a fit of force constants to given forces (12 atoms, 729 three-phonon q-points): 3.5 min on 16 vCPUs (AMD EPYC).", "Together these used 14 vCPU-hours."]}}